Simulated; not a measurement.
{"subject": "A step of wet etching: the Si–O bond of Si(CH₃)₃–OSi(OH)₃, attacked in water by water, helped by NH₄⁺, with 3 further water molecules", "context": "The cluster is a free molecule that stands for one site of a silylated oxide or low-k film, with no lattice to hold it. The etchant is met in ammonium salts. Clusters and etchants are crossed systematically, so this needn't be a workable etch, and one step's rate isn't a film's etch rate.", "cluster_smiles": "C[Si:1](C)(C)[O:2][Si](O)(O)O", "etchant_smiles": "[OH2:3].[NH4+]", "numbered_atoms": "1 is the centre, 2 leaves it, and 3 or an atom like it attacks. Protons on N, O, S and halogens are free to move, so the names are of the starting forms.", "total_charge": 1, "method": {"search": "A learned potential (OrbMol-v2), with a correction for the solvent that we fitted to DFT, searched at random for the complexes, intermediates and saddles, with protons passing directly or by way of the other molecules. It kept only paths on which the named etchant breaks the named bond, though a water may bind the centre too, and which leave the cluster's other bonds whole. So an attack by another of the molecules, on another bond or on a capping group may be faster. Most of that search ran on a quicker network that we taught to copy the potential, which then refined the lowest. All structures are closed shells, so no path by way of radicals, or of the solid's own electrons and holes, was searched.", "structures_and_vibrations": "B3LYP-D4 in PySCF, in a C-PCM continuum of water with SMD's radii (but at least 2 Å for metals), then converged the lowest candidates, followed each saddle downhill to both its ends by relaxations in short steps, and gave the vibrations, by differences of its forces. Its basis is def2-SVP on H to F, and def2-TZVP on heavier atoms without the main groups' f functions, with diffuse functions on N, chalcogens and halogens. Every structure, vibration and energy here is from DFT or beyond. ", "energies": "Final energies are single points by PySCF, in the def2-TZVPD basis with density fitting, in SMD's continuum of water at 25 °C, with SMD18's radii for Br and I and at least 2 Å for each metal. Elements past Kr have def2's scalar-relativistic core potentials, and there is no other relativity, no spin–orbit coupling and no counterpoise correction. The second continuum is C-PCM, with 1.2 times the van der Waals radii (1.32 Å for H, and at least 2.4 Å for metals) and no surface tensions. The values in a vacuum are on the same structures. There most ions with two or more negative charges don't bind their last electrons, which only the basis holds in. CCSD(T) is a composite estimate of its basis limit in a vacuum, with ωB97M-V's solvation energy added: Hartree–Fock in quadruple zeta, MP2's correlation extrapolated from triple and quadruple zeta (both by PySCF), and Psi4's DLPNO-CCSD(T) less its local MP2 in triple zeta, with its normal cut-offs, but for a tight one on pairs and looser ones on triples. The bases are jun-cc-pV(n+d)Z for H, B to F and Al to Cl, cc-pwCVnZ for the d block, and aug-cc-pwCVnZ less its highest diffuse shell for the heavier p block, with core potentials from Cu on. The d block's outer cores and the heavier p block's d shells are correlated, and other cores are frozen. On 14 small reactions of ours, the local approximation was 0.014 eV (0.6% of their mean size) from canonical CCSD(T) on average, and at most 0.04 eV (3%), and bound every complex a little too weakly.", "charges_and_bond_orders": "Charges, Wiberg's bond orders (both in intrinsic atomic orbitals) and frontier levels are ωB97M-V's in SMD. Atoms are numbered by their lines in that point's own structure, and angles are in degrees.", "free_energies": "A free energy adds to each method's energy the zero-point and thermal terms of a rigid rotor and harmonic oscillator, with Grimme's free-rotor entropy for soft modes, at 1 mol/L. Each state is the lowest arrangement that was found for it, with no symmetry number or entropy of conformers, so values are for one bond. Changes of conformer and of hydrogen bonds, the moves of protons away from an intermediate's centre or within the reactants' and products' complexes, and a metal's uptake of water are all taken to be fast.", "barriers_and_rates": "The barrier is the largest rise in free energy along the path, from the separate reactants, their complex, or any intermediate that is reached before that rise's top. B3LYP-D4, with estimated thermal terms, judges which minima off the path are so reached. But where such a minimum seemed deep enough to raise the barrier, and its way in lay within about 30 kJ/mol of that top, ωB97M-V at 25 °C settles it for all methods. Every method's barrier is along the path that is lowest by ωB97M-V, which needn't be its own lowest. Rates are Eyring's, with no tunnelling or recrossing. The continuum is that of pure water at 25 °C at every temperature, which is a rough stand-in for a hot or concentrated bath, and its own entropy is counted in the energy. Bringing molecules together costs a gas's entropy here, so a barrier from the separate reactants probably grows too fast with temperature, by roughly 15 kJ/mol in 100 K, and these rates give no reliable activation energy."}, "known_errors": "These calculations missed their check against measurements, in every method. On 31 measured rates of molecules in water, ωB97M-V's barriers are 13 kJ/mol (17%) off on average, which is over a hundredfold in rate. It orders 49 of 53 clearly different pairs of molecules' rates rightly, but its differences are about as far off as the measured ones are large. Against 19 etch rates of Si, Ge and their compounds, each taken as one site's barrier, it's 27 kJ/mol (30%) off, and orders only 16 of 21 clear pairs rightly, so it doesn't predict selectivities. Its 22 activation energies are 30 kJ/mol (51%) too low on average. No molecule tested an oxidation, fluoride's attack on Si, or any bond of Si or Ge but Si–O, and nothing tested HfO₂, ZrO₂, a low-k film or any III–V compound but AlN. For Si–O bonds, ωB97M-V's barriers are 13 kJ/mol (19%) too high on average for four methylsiloxanes with H₃O⁺ and OH⁻, but 30 (30%) too low against six etch rates of silica. Water's own path also runs in such a bath, so a barrier above water's doesn't mean that this etchant slows the step. In our own tests, three new searches in place of the one, with an earlier and less thorough way of following them up, moved 102 barriers by 4 kJ/mol (6%) on average, 13 of them by over 10, and by at most 26. Converging and vibrating the structures again in a triple-zeta basis on every atom moved 21 smaller cases' barriers by 1.2 kJ/mol (1.4%) on average, and by at most 4. The forces leave out the grid's response. Adding it, on a finer grid, moved 34 structures' free energies by 0.3 kJ/mol on average (0.4% of a typical barrier), and by at most 3.", "separate_reactants": {"about": "The zero of every level is the cluster alone at 1 mol/L, and the etchant together with its waters at 1 mol/L, each in the continuum. The etchant's waters are arranged as in a further search, for forms with fewer hydrogen bonds, whose softer vibrations lower the free energy. ", "cluster": {"centre": "Si2", "centre's_charge": 1.6, "centre's_neighbours": [{"atoms": "Si2–O5", "group": "O(Si), which leaves", "length_ang": 1.676, "bond_order": 0.69, "charge": -1.01, "hydrogen_bonds_accepted": 0}, {"atoms": "Si2–C1", "group": "CH₃", "length_ang": 1.861, "bond_order": 0.84, "charge": -0.91, "angle_from_the_leaving_atom": 106}, {"atoms": "Si2–C3", "group": "CH₃", "length_ang": 1.864, "bond_order": 0.83, "charge": -0.92, "angle_from_the_leaving_atom": 108}, {"atoms": "Si2–C4", "group": "CH₃", "length_ang": 1.864, "bond_order": 0.83, "charge": -0.92, "angle_from_the_leaving_atom": 108}], "highest_filled_eV": -10.325, "lowest_empty_eV": 0.655, "imaginary_modes_counted_as_real_per_cm": ["32i"]}, "etchant_with_its_waters": {"molecules": "NH₄⁺ + 4 H₂O", "highest_filled_eV": -11.827, "imaginary_modes_counted_as_real_per_cm": ["42i", "26i", "24i"]}}, "mechanism": "direct: no adduct of the new group was found to lie on the path", "lowest_path_found": [{"point": "the reactants' complex", "molecules": "Si₂C₃H₁₂O₄ + NH₄⁺ + 4 H₂O", "free_energy_at_25_C_kJ_per_mol": {"ωB97M-V": 28.2, "PBE0-D3(BJ)": 20.6, "r²SCAN-D4": 17.2, "LC-ωPBE-D3(BJ)": 31.4, "ωB97M-V in C-PCM": 34.3}, "energy_without_thermal_terms_by_ωB97M-V_kJ_per_mol": -71.6, "centre": "Si2", "centre's_charge": 1.58, "centre's_neighbours": [{"atoms": "Si2–O5", "group": "O(Si), which leaves", "length_ang": 1.684, "bond_order": 0.68, "charge": -1.0, "hydrogen_bonds_accepted": 1}, {"atoms": "Si2–C1", "group": "CH₃", "length_ang": 1.862, "bond_order": 0.84, "charge": -0.91, "angle_from_the_leaving_atom": 107}, {"atoms": "Si2–C3", "group": "CH₃", "length_ang": 1.863, "bond_order": 0.84, "charge": -0.91, "angle_from_the_leaving_atom": 109}, {"atoms": "Si2–C4", "group": "CH₃", "length_ang": 1.863, "bond_order": 0.84, "charge": -0.9, "angle_from_the_leaving_atom": 106}]}, {"point": "saddle 1", "what": "Between the two ends of its descents, Si2–O14 forms, Si2–O5 breaks, H32 moves from N11 to O5 and H38 moves from O14 to O12.", "unstable_mode_per_cm": "100i", "that_mode_mostly_changes": ["Si2–O5"], "free_energy_at_25_C_kJ_per_mol": {"ωB97M-V": 136.2, "PBE0-D3(BJ)": 134.8, "r²SCAN-D4": 126.4, "LC-ωPBE-D3(BJ)": 140.2, "ωB97M-V in C-PCM": 144.4}, "energy_without_thermal_terms_by_ωB97M-V_kJ_per_mol": 56.9, "centre": "Si2", "centre's_charge": 1.51, "centre's_neighbours": [{"atoms": "Si2–O5", "group": "OH(Si), which leaves", "length_ang": 2.396, "bond_order": 0.17, "charge": -0.92, "hydrogen_bonds_accepted": 0}, {"atoms": "Si2–C1", "group": "CH₃", "length_ang": 1.866, "bond_order": 0.88, "charge": -0.87, "angle_from_the_leaving_atom": 84}, {"atoms": "Si2–C3", "group": "CH₃", "length_ang": 1.867, "bond_order": 0.87, "charge": -0.88, "angle_from_the_leaving_atom": 83}, {"atoms": "Si2–C4", "group": "CH₃", "length_ang": 1.858, "bond_order": 0.88, "charge": -0.89, "angle_from_the_leaving_atom": 89}, {"atoms": "Si2–O14", "group": "OH₂", "length_ang": 1.896, "bond_order": 0.44, "charge": -0.69, "hydrogen_bonds_accepted": 0, "angle_from_the_leaving_atom": 174}], "other_changing_bonds": [{"atoms": "O5–H32", "length_ang": 1.067, "bond_order": 0.58}, {"atoms": "N11–H32", "length_ang": 1.512, "bond_order": 0.26}, {"atoms": "O12–H38", "length_ang": 1.524, "bond_order": 0.19}, {"atoms": "O14–H38", "length_ang": 1.035, "bond_order": 0.64}], "other_imaginary_modes_counted_as_real_per_cm": ["31i"]}, {"point": "the products' complex", "molecules": "SiC₃H₁₀O + SiH₄O₄ + NH₄⁺ + 3 H₂O", "free_energy_at_25_C_kJ_per_mol": {"ωB97M-V": 45.3, "PBE0-D3(BJ)": 33.2, "r²SCAN-D4": 29.8, "LC-ωPBE-D3(BJ)": 46.2, "ωB97M-V in C-PCM": 44.0}, "energy_without_thermal_terms_by_ωB97M-V_kJ_per_mol": -48.6, "centre": "Si2", "centre's_charge": 1.59, "centre's_neighbours": [{"atoms": "Si2–O5", "group": "OH(Si), which leaves", "length_ang": 3.75, "bond_order": 0, "charge": -0.94, "hydrogen_bonds_accepted": 0}, {"atoms": "Si2–C1", "group": "CH₃", "length_ang": 1.861, "bond_order": 0.85, "charge": -0.91}, {"atoms": "Si2–C3", "group": "CH₃", "length_ang": 1.864, "bond_order": 0.83, "charge": -0.91}, {"atoms": "Si2–C4", "group": "CH₃", "length_ang": 1.864, "bond_order": 0.83, "charge": -0.91}, {"atoms": "Si2–O14", "group": "OH", "length_ang": 1.692, "bond_order": 0.69, "charge": -0.85, "hydrogen_bonds_accepted": 2}]}], "barrier": {"at_25_C_kJ_per_mol": {"ωB97M-V": 136.2, "PBE0-D3(BJ)": 134.8, "r²SCAN-D4": 126.4, "LC-ωPBE-D3(BJ)": 140.2, "ωB97M-V in C-PCM": 144.4}, "range_over_the_methods_kJ_per_mol": 18.0, "that_range_as_percent_of_ωB97M-V's_barrier": 13, "by_ωB97M-V_it_runs": "from the separate reactants to saddle 1", "its_parts_by_ωB97M-V_kJ_per_mol": {"energy_in_a_vacuum": 31.0, "the_continuum": 25.9, "zero_point_energy": 11.8, "thermal_enthalpy": -9.6, "minus_T_times_entropy": 77.0}, "the_same_rise_by_the_structures'_B3LYP-D4_kJ_per_mol": 140.9}, "rates": [{"celsius": 25, "barrier_by_ωB97M-V_kJ_per_mol": 136.2, "log10_of_the_rate_per_second_with_1_mol_per_L_of_etchant": {"ωB97M-V": -11.1, "PBE0-D3(BJ)": -10.8, "r²SCAN-D4": -9.4, "LC-ωPBE-D3(BJ)": -11.8, "ωB97M-V in C-PCM": -12.5}, "log10_of_the_dilute_rate_constant_from_the_separate_reactants_by_ωB97M-V_L_per_mol_s": -11.1}, {"celsius": 80, "barrier_by_ωB97M-V_kJ_per_mol": 150.2, "log10_of_the_rate_per_second_with_1_mol_per_L_of_etchant": {"ωB97M-V": -9.3, "PBE0-D3(BJ)": -9.1, "r²SCAN-D4": -7.9, "LC-ωPBE-D3(BJ)": -9.9, "ωB97M-V in C-PCM": -10.6}}], "net_reaction": {"about": "That bond's reaction with the neutral reagent, between separate molecules in the continuum with no explicit water, each at 1 mol/L but for water, which is pure. Against eight measured equilibria, ωB97M-V's net reactions are 28 kJ/mol (109%) too favourable for the four in which HF replaces a borate's OH, and 6 (47%) off on average for the rest.", "smiles": "C[Si](C)(C)O[Si](O)(O)O + O >> C[Si](C)(C)O + O[Si](O)(O)O", "free_energy_at_25_C_kJ_per_mol": {"ωB97M-V": 5.7, "PBE0-D3(BJ)": 6.3, "r²SCAN-D4": 4.5, "LC-ωPBE-D3(BJ)": 8.5, "CCSD(T)": 6.8, "ωB97M-V in C-PCM": 5.8}, "energy_without_thermal_terms_by_ωB97M-V_kJ_per_mol": 23.9}, "other_saddles_or_held_points": {"about": "These are the structures' own B3LYP-D4 energies, with no thermal terms, above the reactants' complex. None is on the paths above.", "list": [{"between": ["the reactants' complex", "an adduct"], "is_a_saddle": true, "energy_kJ_per_mol": 139.6, "changing_bonds_ang": ["Si–O 1.83", "Si–O 2.00"]}, {"between": ["the reactants' complex", "an adduct"], "is_a_saddle": true, "energy_kJ_per_mol": 139.7, "changing_bonds_ang": ["Si–O 2.45"]}, {"between": ["the products' complex", "an adduct"], "is_a_saddle": true, "energy_kJ_per_mol": 144.9, "changing_bonds_ang": ["Si–O 2.32", "O–H 1.53", "N–H 1.09", "O–H 1.50", "O–H 1.04"]}]}, "starts_in_the_search": 9821, "series": ["Si–OSi(OH)₃, with OH or CH₃ on the centre, in which what changes is the number of CH₃ groups on the centre", "Si(CH₃)₃–OSi(OH)₃ with each etchant"], "structures_ang": {"the separate cluster": ["C 0.528 1.488 2.069", "Si 0.647 0.422 0.548", "C 1.447 1.340 -0.864", "C 1.530 -1.180 0.903", "O -0.928 0.057 0.106", "Si -1.859 -0.747 -0.932", "O -2.754 -1.910 -0.203", "O -0.844 -1.360 -2.069", "O -3.027 0.198 -1.583", "H 0.018 0.955 2.888", "H -0.031 2.415 1.860", "H 1.535 1.771 2.421", "H 0.890 2.262 -1.099", "H 1.481 0.718 -1.773", "H 2.481 1.623 -0.605", "H 1.024 -1.739 1.708", "H 1.561 -1.822 0.007", "H 2.569 -0.990 1.221", "H -2.290 -2.606 0.285", "H -1.220 -1.874 -2.798", "H -2.757 0.979 -2.088"], "the reactants' complex": ["C -2.558 -2.283 -1.593", "Si -1.997 -0.609 -1.002", "C -3.366 0.308 -0.133", "C -1.290 0.408 -2.393", "O -0.735 -0.872 0.082", "Si -0.306 -0.822 1.647", "O 0.366 0.637 1.990", "O -1.665 -1.100 2.518", "O 0.778 -1.975 2.022", "O 3.237 -1.603 0.931", "N 2.067 1.647 -0.887", "O 1.757 -1.124 -1.396", "O 3.093 0.992 1.736", "O -0.301 2.724 0.395", "H -1.729 -2.827 -2.076", "H -2.927 -2.894 -0.753", "H -3.374 -2.182 -2.328", "H -4.169 0.547 -0.850", "H -3.003 1.256 0.296", "H -3.803 -0.293 0.680", "H -0.927 1.380 -2.022", "H -2.062 0.601 -3.156", "H -0.449 -0.109 -2.883", "H 0.054 1.420 1.468", "H -1.609 -1.086 3.485", "H 1.699 -1.907 1.660", "H 3.404 -0.688 1.267", "H 4.004 -2.138 1.183", "H 1.928 0.658 -1.202", "H 2.667 1.626 -0.043", "H 2.510 2.199 -1.628", "H -1.190 2.709 0.005", "H 2.369 -1.413 -0.685", "H 0.873 -1.189 -0.987", "H 3.555 1.414 2.477", "H 2.149 0.909 2.008", "H 1.160 2.070 -0.620", "H -0.209 3.606 0.788"], "saddle 1": ["C 0.721 0.176 1.324", "Si 1.381 -0.436 -0.311", "C 0.524 -1.658 -1.431", "C 2.744 0.546 -1.106", "O -0.212 1.090 -1.249", "Si -1.821 0.859 -1.205", "O -2.611 2.293 -1.046", "O -2.329 -0.059 0.047", "O -2.197 0.075 -2.595", "O -1.688 -2.579 1.198", "N 0.763 3.435 -0.808", "O 0.888 -3.204 1.871", "O -2.688 1.125 2.424", "O 2.486 -1.705 0.562", "H 0.313 1.191 1.249", "H -0.069 -0.484 1.708", "H 1.544 0.185 2.057", "H 0.378 -1.221 -2.428", "H 1.136 -2.567 -1.539", "H -0.459 -1.962 -1.047", "H 3.232 1.205 -0.371", "H 3.508 -0.138 -1.511", "H 2.367 1.163 -1.933", "H -2.428 3.001 -1.682", "H -2.455 0.387 0.929", "H -3.108 -0.235 -2.711", "H -2.274 -2.591 1.970", "H -1.870 -1.721 0.756", "H 1.308 3.774 -1.604", "H 0.050 4.141 -0.611", "H 1.394 3.413 -0.003", "H 0.171 2.069 -1.069", "H -0.048 -2.975 1.625", "H 0.986 -4.148 1.668", "H -2.699 0.469 3.139", "H -1.925 1.690 2.626", "H 3.080 -2.233 -0.001", "H 1.908 -2.370 1.105"], "the products' complex": ["C -2.364 -2.553 -0.278", "Si -1.420 -1.748 1.110", "C -2.488 -0.596 2.114", "C -0.562 -2.995 2.196", "O -1.191 1.226 -1.163", "Si -0.742 2.711 -0.676", "O -0.286 2.772 0.882", "O -1.973 3.784 -0.770", "O 0.474 3.140 -1.716", "O 2.366 1.239 -2.316", "N 1.192 -1.312 -2.018", "O 3.610 0.794 0.090", "O 1.421 0.821 1.641", "O -0.247 -0.815 0.325", "H -1.701 -3.188 -0.887", "H -3.174 -3.187 0.118", "H -2.816 -1.794 -0.938", "H -3.284 -1.152 2.638", "H -1.888 -0.067 2.872", "H -2.965 0.159 1.468", "H 0.093 -3.654 1.601", "H -1.299 -3.627 2.719", "H 0.057 -2.495 2.959", "H 0.368 2.104 1.214", "H -2.317 4.030 -1.642", "H 0.862 4.024 -1.630", "H 1.706 1.961 -2.185", "H 2.867 1.472 -3.113", "H 0.643 -1.234 -1.129", "H 1.918 -2.030 -1.917", "H 0.568 -1.574 -2.788", "H 1.636 -0.387 -2.221", "H 4.255 1.493 0.276", "H 3.248 1.005 -0.805", "H 1.646 0.695 2.575", "H 2.281 0.833 1.136", "H 0.389 -0.301 0.890", "H -0.882 0.446 -0.633"]}, "run_times": ["search by a learned potential (OrbMol-v2) plus a model of solvation (38 atoms): 811 s on 32 vCPUs (AMD EPYC).", "convergence of saddles, with the descents to their ends, by B3LYP-D4 in C-PCM water, in PySCF, 5 runs (38 atoms): 1,098 to 6,031 s each on 16 vCPUs (AMD EPYC, Intel Xeon).", "relaxation of the lowest candidates by B3LYP-D4 in C-PCM water, in PySCF, 2 runs (38 atoms): 751 to 1,117 s each on 16 vCPUs (AMD EPYC, Intel Xeon).", "vibrations by B3LYP-D4 in C-PCM water, in PySCF, 4 runs (38 atoms): 1,285 to 1,805 s each on 32 vCPUs (AMD EPYC, Intel Xeon).", "def2-TZVPD single points in PySCF, in four functionals in SMD water, and in ωB97M-V also in C-PCM and a vacuum, 7 runs (38 atoms): 921 to 1,380 s each on 8 vCPUs (AMD EPYC, Intel Xeon).", "search by a learned potential (OrbMol-v2) plus a model of solvation, 3 runs (15 to 21 atoms): 20 to 461 s each on 16 vCPUs (AMD EPYC, Intel Xeon).", "relaxation of the lowest candidates by B3LYP-D4 in C-PCM water, in PySCF (21 atoms): 327 s on 8 vCPUs (AMD EPYC).", "vibrations by B3LYP-D4 in C-PCM water, in PySCF (21 atoms): 338 s on 16 vCPUs (AMD EPYC).", "relaxation of the lowest candidates by B3LYP-D4 in C-PCM water, in PySCF, 4 runs (3 to 17 atoms): 17 to 159 s each on 4 vCPUs (AMD EPYC).", "vibrations by B3LYP-D4 in C-PCM water, in PySCF, 4 runs (3 to 17 atoms): 7 to 412 s each on 4 vCPUs (AMD EPYC).", "search by a learned potential (OrbMol-v2) plus a model of solvation, 2 runs (3 to 9 atoms): 10 to 208 s each on 4 vCPUs (AMD EPYC).", "def2-TZVPD single points in PySCF, in four functionals in SMD water, and in ωB97M-V also in C-PCM and a vacuum, 5 runs (3 to 21 atoms): 18 to 441 s each on 4 vCPUs (AMD EPYC, Intel Xeon)."]}